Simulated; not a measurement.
{"formula": "ZnGeN2", "space_group": "Pna2_1", "property": "band gap's change with temperature", "method": {"name": "the non-adiabatic theory of Allen, Heine and Cardona, with r²SCAN's electrons and harmonic phonons from displaced atoms in a supercell, and a learned potential's thermal expansion", "program": "VASP 6.6.1, with our DFT code for the Born charges, the electronic permittivity and the expansion's effect on the gap; UPET 0.3.1 for the learned potentials; phonopy 4.13.0 to test the phonons; and our own scripts for the force constants, the longest polar waves, Fröhlich's estimate and the expansion", "known_error": "In our tests on tetrahedral group IV, III–V and II–VI semiconductors, 12 slopes near 300 K were typically 12% off measurement, mostly too gentle, and 15 zero-point shifts 40% off (most against the values in Miglio et al., arXiv:2011.12765), mostly too large in size, but other crystals may err far more: in LiH the method missed nearly all of the gap's measured fall from 0 to 300 K."}, "notes": ["Each shift, and each change of the cell, is from the static crystal, whose atoms are at rest. A band edge's shift is positive upward in energy. The edges' wave vectors are the ground state's, and a real or warm crystal may order its valleys otherwise. Excitons, spin–orbit coupling and the phonons' anharmonicity are left out.", "The thermal expansion is by the quasi-harmonic approximation to first order, in the learned potential PET-OMAD, on a structure that the potential relaxed and DFT didn't. Its strains are put on the cell that is given, and DFT gives their effect on the gap.", "Such potentials' expansions are typically 10 to 20% off measurement, and sometimes far more, and they often err on which axis expands more.", "The phonons were calculated in one supercell, of 64 atoms and with one wave vector for its electrons, and interpolated to a mesh of 14×12×14, with a correction for longer polar waves.", "A broadening of the levels by 20 meV leaves the polar phonons' part of the slope unsure by about 20%, and usually too steep.", "The interpolation has the atoms' dipoles but not their quadrupoles, which overstates the piezoelectric coupling to sound, and can steepen the gap's fall by a few hundredths of a meV/K.", "Fröhlich's binding, αħω, is what the field of the polar phonons alone would give a carrier at its band edge, and is only for comparison. Its mass is the square of the mean of √m over directions and over the edge's bands, a polar phonon's energy from the edge.", "The gap at 300 K is the ground state's gap plus the shift, so it has that gap's error.", "The remaining notes are on the crystal's structure and ground state.", "The gap in r²SCAN is typically 20 to 30% too narrow, by our tests."], "structure": {"cell": {"a": 5.447, "b": 6.425, "c": 5.187}, "sites": [["Zn", "4a", 0.0837, 0.1245, 0], ["Ge", "4a", 0.0766, 0.6254, 0.0009], ["N", "4a", 0.0661, 0.61, 0.3596], ["N", "4a", 0.0979, 0.1403, 0.393]], "relaxed_in": "r²SCAN", "starting_structure": "a measured one from the Crystallography Open Database"}, "values": {"slope_at_300_K_meV_per_K": -0.38, "zero_point_shift_meV": -243, "shift_at_300_K_meV": -301, "change_from_0_to_300_K_meV": -58, "band_gap_at_300_K_in_r²SCAN_eV": 1.99, "by_vibrations_at_a_fixed_lattice": {"slope_at_300_K_meV_per_K": -0.29, "zero_point_shift_meV": -197, "shift_at_300_K_meV": -242}, "by_thermal_expansion": {"slope_at_300_K_meV_per_K": -0.09, "zero_point_shift_meV": -46, "shift_at_300_K_meV": -59}, "valence_edge_at_a_fixed_lattice": {"at": "Γ", "slope_at_300_K_meV_per_K": 0.13, "zero_point_shift_meV": 109, "shift_at_300_K_meV": 131}, "conduction_edge_at_a_fixed_lattice": {"at": "Γ", "slope_at_300_K_meV_per_K": -0.15, "zero_point_shift_meV": -87, "shift_at_300_K_meV": -111}, "frohlich_coupling": {"hole": 1.3, "electron": 0.46}, "frohlich_binding_meV": {"hole": 110, "electron": 39}, "frohlich_mass_m_e": {"hole": 1.6, "electron": 0.2}, "mean_electronic_permittivity": 5.5, "mean_static_permittivity": 10.0, "mean_polar_phonon_meV": 85, "mean_phonon_meV": 52, "rms_displacement_along_one_axis_pm": {"N": {"0 K": 4.9, "300 K": 6.3}, "Zn": {"0 K": 4.0, "300 K": 6.9}, "Ge": {"0 K": 3.3, "300 K": 5.4}}, "volume_change_in_a_learned_potential_percent": {"0 K": 0.76, "300 K": 0.96}, "axes_change_at_300_K_in_a_learned_potential_percent": {"a": 0.3, "b": 0.37, "c": 0.29}}, "measured": ["The measured band gap is 3.4 eV, at 4 K, by photoluminescence, taken here to be of the form with space group Pna2_1 (quoted by Punya et al., Physical Review B, 2011).", "A measured gap includes the effects of vibrations and of spin–orbit coupling, which usually narrow it, and an optical one is lower again by the exciton's binding. Where the gap is indirect, a value that isn't said to be direct or indirect may be the lowest direct gap.", "Measured: band gap 3.3 eV (orthorhombic, direct).", "Measured: band gap 3.2 eV.", "Measured: band gap 3.3 eV (approximate value)."], "ground_state": {"method": "r²SCAN", "program": "our DFT code", "energy_above_hull_meV_per_atom": 0, "band_gap_eV": 2.3, "magnetic_order": "none"}, "notes_on_the_results": {"notes": ["A second learned potential, PET-MAD, gives its own expansion, likewise of a structure that it relaxed, which moves the gap by −46 meV at 0 K and −58 meV at 300 K, with a slope of −0.088 meV/K.", "Halving that mesh moves the shifts at 0 and 300 K by 15 and 11 meV, and the slope by 0.03 meV/K.", "In VASP's runs for the vibrations, the gap between the wave vectors of the ground state's edges is 2.28 eV before any shift."]}, "run_times": {"this_property": ["Our DFT code, r²SCAN single point, 8 runs (16 atoms): from 21 s (96 k-points) to 52 s (200 k-points) on 4 vCPUs (Intel Xeon), summing to 4.5 min.", "Our DFT code, r²SCAN DFPT permittivity and Born charges with their ground state (16 atoms, 96 k-points, 800-point k-mesh for the field's response in a reduced basis): 3.5 min on 16 vCPUs (Intel Xeon).", "The learned potential PET-OMAD, relaxation, and quasi-harmonic phonons in supercells (16-atom unit cell): 3.8 min on 4 vCPUs (AMD EPYC).", "Our DFT code, r²SCAN single point with band energies, 7 runs (16 atoms, 54 k-points, bands at 42 k-points): 25 to 53 s each on 4 vCPUs, summing to 4.5 min.", "The learned potential PET-MAD, relaxation, and quasi-harmonic phonons in supercells (16-atom unit cell): 4.2 min on 4 vCPUs (AMD EPYC)."]}}